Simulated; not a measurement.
{"formula": "K2ErYTe4", "space_group": "P2/m", "property": "band gap", "method": {"name": "HSE06, without phonons or spin–orbit coupling, but for the values that name the coupling", "program": "our DFT code", "known_error": "In our tests on six semiconductors with 4f electrons in the core, HSE06's gap was narrower than the measured one, mostly an edge of absorption, by 0.35 eV on average and by up to 0.6."}, "notes": ["Real 4f levels can lie within the gap, and absorb light below it.", "Coordinates of k are in the reciprocal axes of the conventional cell.", "The remaining notes are on the crystal's structure and ground state.", "Er is calculated as trivalent, with its 4f electrons held in the core, so their moment and levels are left out. Its PAW file is pslibrary's, regenerated with an added f projector that was set by agreement with VASP.", "The ground state's values with spin–orbit coupling are our DFT code's without it, plus the changes that VASP finds in r²SCAN, since our DFT code can't add it with our PAW files that hold 4f electrons in the core."], "caution": "The crystal's structure or ground state is in some doubt; see the notes after the results.", "values": {"band_gap_eV": 1.95, "gap_type": "indirect, but nearly direct", "valence_top_at": "Γ", "conduction_bottom_at": "zone-boundary point k = (0.5, 0.5, −0.5)", "least_direct_gap_eV": 1.96, "least_direct_gap_at": "Γ", "band_gap_with_spin_orbit_eV": 1.65, "least_direct_gap_with_spin_orbit_eV": 1.66}, "structure": {"cell": {"a": 7.697, "b": 4.443, "c": 8.494, "beta": 107.59}, "sites": [["K", "1a", 0, 0, 0], ["K", "1e", 0.5, 0.5, 0], ["Er", "1f", 0, 0.5, 0.5], ["Y", "1g", 0.5, 0, 0.5], ["Te", "2m", 0.2345, 0, 0.71], ["Te", "2n", 0.2604, 0.5, 0.2887]], "relaxed_in": "r²SCAN+rVV10", "starting_structure": "a calculated one from the Alexandria database"}, "ground_state": {"method": "r²SCAN+rVV10", "program": "our DFT code", "energy_above_hull_meV_per_atom": 0, "band_gap_eV": 1.58, "band_gap_with_spin_orbit_eV": 1.28, "magnetic_order_without_4f_moments": "none"}, "notes_on_the_results": {"notes": ["The gap with spin–orbit coupling is HSE06's, less the 0.30 eV that the coupling takes from the gap in VASP's r²SCAN on this structure. That is only an estimate, and may be too wide, since VASP's band edges weren't searched for. The least direct gap with it is estimated in the same way. The coupling can't be added in our DFT code, since our PAW files with 4f electrons in the core are only scalar-relativistic.", "The remaining notes are on the crystal's structure and ground state.", "The ground state's band edges weren't searched for again with spin–orbit coupling, so its gap with that may be too wide."]}, "run_times": {"this_property": ["Our DFT code, HSE06 single point with band energies (8 atoms, 45 k-points, bands at 4 k-points): 2.2 min on 16 vCPUs (Intel Xeon)."]}}